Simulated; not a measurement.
{"formula": "Ca2Au6Si", "space_group": "Fm-3m", "property": "band gap", "method": {"name": "HSE06, without phonons or spin–orbit coupling", "program": "dft", "known_error": "In our tests HSE06 closed several narrow gaps, of up to 0.3 eV, and an optical one of 0.75 eV. A zero can also be false where the real crystal has a lower symmetry."}, "values": {"band_gap_eV": 0.0, "band_gap_with_spin_orbit_eV": null}, "structure": {"cell": {"a": 9.017}, "sites": [["Ca", "8c", 0.25, 0.25, 0.25], ["Au", "24e", 0.2716, 0, 0], ["Si", "4a", 0, 0, 0]], "relaxed_in": "r²SCAN", "starting_structure": "a calculated one from the Open Quantum Materials Database"}, "ground_state": {"method": "r²SCAN", "program": "dft", "energy_above_hull_meV_per_atom": 57, "band_gap_eV": 0.0, "band_gap_with_spin_orbit_eV": 0.0, "magnetic_order": "none"}, "notes_on_the_results": {"notes": ["HSE06 with spin–orbit coupling wasn't run, since so plain a metal would have no gap with it either."]}, "run_times": {"this_property": ["HSE06 single point with band energies (9 atoms, 5×5×5 k-mesh, bands at 6 k-points): 26 s on 16 vCPUs (AMD EPYC)."]}}